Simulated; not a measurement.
{"formula": "MgSn", "space_group": "C2/m", "property": "Bader charges", "method": {"name": "r²SCAN, with Bader's analysis of the density", "program": "our DFT code", "known_error": "In our tests on over 100 crystals, our DFT code's and VASP's mean charges of an element differed by 0.01 e in the median, and by about 0.3 e at most, in perchlorates, where our DFT code's match a calculation with all the electrons."}, "notes": ["A Bader charge is not an oxidation state: in a salt it's usually smaller, and in an alloy it also counts how the atoms share the space.", "Our own script averages the atoms' charges, and gives any maximum of the density on a bond between two like atoms of a non-metal or metalloid to those atoms.", "Electrons between the atoms, as in an electride, count as an atom's unless the density has a maximum there.", "The values leave out spin–orbit coupling.", "The remaining notes are on the crystal's structure and ground state.", "r²SCAN puts grey tin, the reference for Sn, about 0.1 eV per atom too far below white tin, the metal (against the real difference in Mehl et al., arXiv:2010.07168). So a metal's formation energy can be about 0.1 eV too high for each Sn atom, as our fit to measured intermetallics also finds, with a wide scatter. That changes its energy above the hull only where elemental Sn is a competing phase."], "caution": "The crystal's structure or ground state is in some doubt; see the notes after the results.", "structure": {"cell": {"a": 11.508, "b": 3.405, "c": 5.093, "beta": 106.93}, "sites": [["Mg", "4i", 0.1294, 0, 0.2664], ["Sn", "4i", 0.388, 0, 0.2466]], "relaxed_in": "r²SCAN", "starting_structure": "a calculated one from the Alexandria database"}, "values": {"mean_charges_e": {"Mg": 1.49, "Sn": -1.49}, "mean_basin_volumes_Å3": {"Mg": 7.8, "Sn": 39.9}}, "ground_state": {"method": "r²SCAN", "program": "our DFT code", "energy_above_hull_meV_per_atom": 120, "magnetic_order": "none"}, "notes_on_the_results": {"notes": ["The remaining notes are on the crystal's structure and ground state.", "Another structure of this formula, one from the Materials Project in space group R-3m, lies 16 meV per atom below the crystal."]}, "run_times": {"this_property": ["Our DFT code, r²SCAN single point with Bader charges (4 atoms, 2,400 k-points): 8 s on 16 vCPUs (AMD EPYC)."]}}